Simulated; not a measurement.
{"formula": "C17H15NS", "space_group": "P2_1", "property": "effective masses", "method": {"name": "r²SCAN+rVV10 without spin–orbit coupling or phonons, as the bare bands' conductivity masses, averaged over each edge's carriers at 300 K", "program": "The DFT code and BoltzTraP2 26.3.1"}, "notes": ["A carrier's mass is the harmonic mean over directions.", "The distance to the next band is the least at one k-point, among the states within 0.1 eV of the edge.", "A density-of-states mass gives the effective density of states at 300 K, and can lie under the conductivity mass where a band isn't parabolic.", "Coordinates of k are in the reciprocal axes of the conventional cell.", "The remaining notes are on the crystal's structure and ground state.", "In a crystal of molecules, the gap in r²SCAN+rVV10 was typically 35 to 45% narrower than by G₀W₀ in our tests."], "values": {"electron_mass_mₑ": 14, "electron_masses_by_direction_mₑ": {"at 24° from [101]": 8.9, "along b": 16, "at 9° from [10−1]": 26}, "electron_density_of_states_mass_mₑ": 9.1, "effective_density_of_conduction_states_at_300_K_per_cm3": 6.8e+20, "conduction_bottom_at": "zone-boundary point k = (0, 0, 0.5)", "distance_to_the_next_conduction_band_eV": 0.0, "hole_mass_mₑ": 3.4, "hole_masses_by_direction_mₑ": {"at 3° from [101]": 1.6, "along b": 4.5, "at 18° from [10−1]": 28}, "hole_density_of_states_mass_mₑ": 4.2, "effective_density_of_valence_states_at_300_K_per_cm3": 2.1e+20, "valence_top_at": "zone-boundary point k = (0, 0, 0.5)", "distance_to_the_next_valence_band_eV": 0.03}, "structure": {"cell": {"a": 7.82, "b": 8.285, "c": 10.259, "beta": 100.28}, "sites": [["C", "2a", 0.0312, 0.0083, 0.1267], ["C", "2a", 0.0165, 0.9172, 0.454], ["C", "2a", 0.0166, 0.52, 0.1158], ["C", "2a", 0.0719, 0.5546, -0.0011], ["C", "2a", 0.094, 0.9945, 0.3568], ["C", "2a", 0.1177, 0.8799, 0.576], ["C", "2a", 0.1713, 0.3719, 0.5762], ["C", "2a", 0.2365, 0.6384, 0.0217], ["C", "2a", 0.2711, 0.0384, 0.3847], ["C", "2a", 0.2924, 0.922, 0.6041], ["C", "2a", 0.2995, 0.6606, 0.1585], ["C", "2a", 0.3343, 0.7006, 0.9311], ["C", "2a", 0.3551, 0.1368, 0.2908], ["C", "2a", 0.3674, 1, 0.5087], ["C", "2a", 0.456, 0.7387, 0.2055], ["C", "2a", 0.4884, 0.7808, 0.9778], ["C", "2a", 0.4498, 0.2984, 0.8862], ["H", "2a", 0.1029, 0.9592, 0.8743], ["H", "2a", 0.0586, 0.8159, 0.649], ["H", "2a", 0.1523, 0.9448, 0.1201], ["H", "2a", 0.191, 0.2676, 0.6428], ["H", "2a", 0.2189, 0.3392, 0.4862], ["H", "2a", 0.2496, 0.4709, 0.626], ["H", "2a", 0.2643, 0.2247, 0.2375], ["H", "2a", 0.2871, 0.6843, 0.8261], ["H", "2a", 0.3688, 0.8983, 0.7011], ["H", "2a", 0.4029, 0.0636, 0.2164], ["H", "2a", 0.3283, 0.3611, 0.8525], ["H", "2a", 0.4659, 0.2018, 0.3461], ["H", "2a", 0.5031, 0.0359, 0.5308], ["H", "2a", 0.5012, 0.7547, 0.3108], ["H", "2a", 0.4365, 0.3314, 0.0915], ["N", "2a", 0.0156, 0.5358, 0.7617], ["S", "2a", 0.1557, 0.584, 0.2541]], "relaxed_in": "r²SCAN+rVV10", "starting_structure": "a measured one from the Crystallography Open Database"}, "ground_state": {"method": "r²SCAN+rVV10", "program": "dft", "energy_above_hull_meV_per_atom": 167, "magnetic_order": "none"}, "notes_on_the_results": {"notes": ["The remaining notes are on the crystal's structure and ground state.", "Its volume ends 9% smaller than in the measured structure from which it began. The calculation leaves out thermal and zero-point expansion."], "on_the_method": {"known_error": "We have no test on crystals of molecules or on bands as narrow as its electrons' and holes', whose masses depend strongly on the functional, and whose real carriers often hop as small polarons."}}, "run_times": {"this_property": ["r²SCAN+rVV10 single point with band energies, 5 runs (68 atoms, 18 k-points): from 18 s (bands at 32 k-points) to 4.1 min (bands at 320 k-points) on 16 vCPUs (Intel Xeon), summing to 10 min.", "BoltzTraP2, band interpolation and Boltzmann transport (68 atoms, 4 bands, 481 irreducible k-points): 2 s on 4 vCPUs (AMD EPYC).", "Together these used 2.7 vCPU-hours."]}}